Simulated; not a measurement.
{"formula": "Tl2ZrI2Cl4", "space_group": "C2/m", "property": "refractive index and optical absorption", "method": {"name": "r²SCAN+rVV10 by independent particles, moved to HSE06's gap, without excitons, local fields, phonons or spin–orbit coupling", "program": "dft", "known_error": "In our tests on 54 crystals with direct gaps over 1.2 eV, it missed the refractive index measured below the gap by 3% on average, while Abbe numbers were about a quarter too high, and absorption near the edge was often only half the measured."}, "notes": ["The onsets share the error of HSE06's gap. In our tests on ten halides of Tl or Pb, HSE06 without spin–orbit coupling missed the measured gap by 0.3 eV on average, either way.", "In our tests on five halides of Tl or Pb, HSE06's gap with the coupling was 0.4 to 1.0 eV narrower than the measured one.", "Coordinates of k are in the reciprocal axes of the conventional cell.", "The remaining notes are on the crystal's structure and ground state.", "The gap of a halide in r²SCAN+rVV10 is typically 25 to 35% too narrow, by our tests.", "With spin–orbit coupling a gap in r²SCAN+rVV10 is usually too narrow, so it needn't be nearer the real one than the gap without."], "caution": "Some of these results are doubtful; see the notes after them.", "structure": {"cell": {"a": 13.328, "b": 7.09, "c": 7.229, "beta": 123.53}, "sites": [["Tl", "4i", 0.2483, 0, 0.8036], ["Zr", "2a", 0, 0, 0], ["I", "4i", 0.2569, 0, 0.3258], ["Cl", "8j", 0.0285, 0.2434, 0.7913]], "relaxed_in": "r²SCAN+rVV10", "starting_structure": "a calculated one from the Alexandria database"}, "values": {"refractive_index_at_long_wavelengths": 2.17, "electronic_permittivity": 4.71, "refractive_index_at_589_nm": 2.29, "refractive_index_at_589_nm_by_polarisation": {"at 3° from a": 2.27, "along b": 2.28, "nearly perpendicular to the ab plane": 2.32}, "birefringence_at_long_wavelengths": 0.034, "birefringence_at_589_nm": 0.047, "abbe_number": 13, "onset_of_direct_absorption_at_1_per_μm_eV": 3.43, "onset_above_band_gap_eV": 0.2, "onset_of_direct_absorption_at_10_per_μm_eV": 3.55, "direct_absorption_at_589_nm_per_μm": 0, "efficiency_of_an_ideal_solar_cell_0.5_μm_thick_by_direct_absorption_percent": 1.5}, "ground_state": {"method": "r²SCAN+rVV10", "program": "dft", "energy_above_hull_meV_per_atom": 10, "magnetic_order": "none"}, "notes_on_the_results": {"notes": ["Every transition is moved up by 0.57 eV, which makes the least direct gap 3.43 eV, as in HSE06. The band gap in HSE06 is 3.23 eV, and without phonons nothing is absorbed between the two.", "The transition across r²SCAN+rVV10's least direct gap, at the zone-boundary point k = (1, 0, −0.5), is allowed: its Kane energy 2|p|²/m is 1.54 eV, as a mean over polarisations. That is summed over the 2 transitions within about 0.03 eV of the lowest.", "The polarisations' onsets lie close together: their spread, from where one reaches 1 per μm to where all do, is 0.05 eV.", "Up to 10 eV, the mean ε₂, smoothed by 0.1 eV, has peaks of 4.3 at 3.9 eV, 7.5 at 5.2 eV, 7.9 at 6.0 eV and 3.5 at 9.4 eV.", "Spin–orbit coupling, which is left out, narrows the least direct gap by 0.18 eV, and may move the onsets by as much."]}, "run_times": {"this_property": ["HSE06 single point with band energies (9 atoms, 32 k-points, bands at 4 k-points): 8 s on 16 vCPUs (AMD EPYC).", "r²SCAN+rVV10 single point with independent-particle optics (9 atoms, 72 k-points, 36-point k-mesh for the optics, 105 bands, k·p interpolation between the k-points): 81 s on 4 vCPUs (Intel Xeon).", "r²SCAN+rVV10 single point with independent-particle optics (9 atoms, 72 k-points, 1 k-point for the optics, 26 empty bands): 57 s on 4 vCPUs (Intel Xeon).", "Together these used 11 vCPU-minutes."]}}